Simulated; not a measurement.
{"formula": "RbOsO4", "space_group": "I4_1/a", "property": "magnetic ground state among collinear orders", "method": {"name": "r²SCAN", "program": "dft", "known_error": "On insulators without a U in our tests, it told rightly whether a magnet has a net moment or is an antiferromagnet in 124 of 135, missed measured ordered moments by 0.4 μB on average, and gave an order to 9 of 22 that really have none. Its competing phases and elements may have used any of our builds. Put on one zero, their energies agreed within 0.13 meV per atom in nine of ten, but about one magnetic run in fifty ended in another state."}, "notes": ["The moments are spins alone, and a site's is that within a sphere whose radius is about 0.4 of its atom's shortest bond.", "The values with spin–orbit coupling rest on a further run, with no atom moved and the spins started along c. All the others leave it out."], "caution": "Some of these results are doubtful; see the notes after them.", "structure": {"origin_choice": 2, "cell": {"a": 5.934, "c": 12.884}, "sites": [["Rb", "4a", 0, 0.25, 0.125], ["Os", "4b", 0, 0.25, 0.625], ["O", "16f", 0.1226, 0.0303, 0.6946]], "relaxed_in": "r²SCAN", "starting_structure": "a calculated one, made by putting other elements into a structure from the Materials Project or the Crystallography Open Database and relaxing it with the learned potential PET-OMat"}, "values": {"magnetic_order": "antiferromagnetic", "kind_of_order_is_decided_in_this_method": true, "net_moment_μB_per_formula_unit": 0.0, "site_moments_μB": {"Os": [0.3, -0.3], "O": [0.09, -0.09]}, "with_spin_orbit": {"sizes_of_spin_moments_μB": {"Os": 0.29}}, "without_it_on_the_same_k_points": {"sizes_of_spin_moments_μB": {"Os": 0.3}}, "list_of_orders": [{"order": "the ground state's order (spins opposed in all of the Os–Os pairs at 4.38 Å and none at 5.93 Å)", "energy_meV_per_magnetic_atom": -8.4}, {"order": "spins opposed in 3/4 of the Os–Os pairs at 4.38 Å and half at 5.93 Å", "energy_meV_per_magnetic_atom": -6.6}, {"order": "spins opposed in half of the Os–Os pairs at 4.38 Å and all at 5.93 Å", "energy_meV_per_magnetic_atom": -4.5}, {"order": "spins opposed in half of the Os–Os pairs at 4.38 Å and none at 5.93 Å", "energy_meV_per_magnetic_atom": -4.3}, {"order": "parallel spins", "energy_meV_per_magnetic_atom": 0}]}, "ground_state": {"method": "r²SCAN", "program": "dft", "energy_above_hull_meV_per_atom": 0}, "notes_on_the_results": {"notes": ["By their coarse meshes of k-points, the list's energies can be several meV off.", "Spins are opposed in all of the Os–Os pairs at 4.38 Å and in none at 5.93 Å. The spins form alternating (001) layers, 3.2 Å apart.", "This is the lowest state found from seven collinear starts. The list's distances and energies, per Os, are from rougher runs with fewer k-points, on the structure relaxed from parallel spins. With the full k-points, and relaxed only where that promised a gain, this state lies 8.4 meV per Os below parallel spins. Relaxing this order promised next to no gain, so its structure is the one to which the parallel start relaxed. The list leaves out further states, from −2.7 up.", "Where a spin is spread over several atoms, as here, the gap in r²SCAN was typically about half of HSE06's in our tests."]}}